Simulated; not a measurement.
{"reaction": "[CeF₂(H₂O)₆]²⁺ + e⁻ ⇌ [CeF₂(H₂O)₆]⁺", "what": "Reduction of Ce(IV) with 2 × fluoride, at a net charge of +2, to Ce(III), with no proton", "ligand": {"name": "fluoride", "as_a_neutral_molecule": "HF", "SMILES_without_its_movable_protons,_and_with_its_donors_numbered": "[F-:1]"}, "about": "An equilibrium in water at 25 °C and infinite dilution, of the sort that decides what wet etches, cleans and polishes dissolve and keep in solution. A complex here has one central atom, and is given in its lowest form found, with whatever number of bound waters that has. Ions and ligands are crossed to fill series, so many of these species would really precipitate, polymerise or react further, or form too slowly to be seen, and none of that is considered.", "series": ["Reduction of M(IV) with 2 × fluoride, at a net charge of +2, to M(III), with no proton", "Reduction of Ce(IV) with 2 × L, at a net charge of +2, to Ce(III), with no proton", "Reduction of Ce(IV) with n × fluoride, at a net charge of +4 − n, to Ce(III), with no proton", "Reduction of Ce(IV) with 2 × fluoride, at a net charge of q, to Ce(III), with no proton"], "method": {"solvent": "There are two models of the water, both inside a continuum. The fuller one gives each solute 12 explicit outer waters, beyond any that are bound to its centre. The other has no outer waters. The continuum has no hydrogen bonds, and hydrates small or highly charged ions too weakly, so without outer waters a reaction that neutralises charge is often too favourable by many powers of ten.", "structures": "The learned potential OrbMol-v2, with a cheap continuum and corrections from DFT, searched the number of bound waters, the donors, the protons' places, the shape and the conformation. The lowest forms were then relaxed in B3LYP-D4 by PySCF, in C-PCM water with SMD's radii, with def2-SVP on H to F, def2-TZVP on heavier atoms (less the main groups' f functions), and diffuse functions on N, chalcogens and halogens. They were ranked by their free energy in ωB97M-V, the main method, less 8 kJ/mol for each bound water, which is our estimate of its gain from outer waters. The lowest was given outer waters, as were any close second and any likely form with one or two more bound waters, which may last only among outer ones. The lowest of those was then taken, by that method and the potential's vibrations, or by DFT's own where those were in doubt. It's used in every method. The model with no outer waters uses the form from which that cluster was begun, which needn't be its own lowest. Except under its clusters, a species is described below as it is with no outer waters.", "outer_waters": "The learned potential searched about 250 arrangements of the outer waters on that form, and B3LYP-D4 relaxed the whole of the likeliest cluster in which the solute keeps its protons and ligands. Its vibrations are from one-sided differences of DFT's forces, less the potential's estimate of their anharmonic error. A solute X has the chemical potential of X(H₂O)₁₂, less that of (H₂O)₁₂ at a twelfth of the liquid's concentration. One minimum so stands for the liquid's many arrangements. Bound waters may come off as it relaxes, which leaves more than 12 outer ones, and those further ones are subtracted at water's own chemical potential. The solute's conformation isn't searched again among the waters, so it may keep an inner hydrogen bond that they would really open. A free ligand, or an ion with only water's ligands, usually has the mean of two or three independent searches. Any CCSD(T) value with outer waters is ωB97M-V's, plus what CCSD(T) changes in the reaction without them, in which each proton is for this counted as H₃O⁺ less H₂O. There is none if a species has another form among the waters.", "free_energies": "All methods share the terms for nuclear motion: a rigid rotor with B3LYP-D4's unscaled harmonic vibrations, from differences of its forces, with Grimme's free-rotor entropy for modes under about 100 cm⁻¹. Small imaginary wavenumbers, which waters' nearly free turns often give, count as real. The terms include the spin's multiplicity and the symmetry number, which for a complex and its clusters is that of its donors on the nearest ideal polyhedron, halved if it's chiral and its ligand isn't. A linear complex has the whole molecule's, if that is larger. Other forms, conformers and orbital degeneracy aren't counted. Solutes are at 1 mol/L, and water is the pure liquid.", "stand_ins": "So it searched again, with a closed-shell element standing in for the centre, for the forms and outer waters of [CeF₂(H₂O)₇]²⁺, and for the forms and outer waters of [CeF₂(H₂O)₆]⁺. DFT relaxed both results with the real element, and the second was taken if it was clearly lower or a new form.", "energies": "Final energies are single points by PySCF, in the def2-TZVPD basis with density fitting, in SMD's continuum of water at 25 °C, with SMD18's radii for Br and I and at least 2 Å for each metal. Elements past Kr have def2's scalar-relativistic core potentials, and there is no other relativity, no spin–orbit coupling and no counterpoise correction. The second continuum is C-PCM, with 1.2 times the van der Waals radii (1.32 Å for H, and at least 2.4 Å for metals) and no surface tensions. The values in a vacuum are on the same structures. There most ions with two or more negative charges don't bind their last electrons, which only the basis holds in. Ce has def2-TZVP, with no diffuse functions. Open shells are unrestricted. Several fillings of the centre's open shell were tried where its levels lie close. ", "water": "With outer waters, a water molecule's chemical potential is the step from (H₂O)₁₂ to (H₂O)₁₃, by the means of about 16 searches of each. Without them, it's that of one molecule in the continuum, at 55.34 mol/L.", "protons": "With outer waters, the proton's chemical potential is calculated, as the step from (H₂O)₁₂ to H⁺(H₂O)₁₂. Without them it isn't calculated: its hydration free energy is −1112.5 kJ/mol, which Tissandier and colleagues derived from measurements (as given by Kelly, Cramer and Truhlar, J. Phys. Chem. B 111, 408).", "electrons": "The electron is at the standard hydrogen electrode, with H₂ gas at 1 bar calculated in the same method.", "properties": "Charges, spins and Wiberg's bond orders are of ωB97M-V's orbitals in SMD, in intrinsic atomic orbitals that are built on the free atoms' Hartree–Fock orbitals. The frontier levels are that calculation's too, where the lowest empty one is often a diffuse state, and the dipole is about the centre of mass.", "tests": "Of 464 species that were searched again with twice the starts, 13 came out over 14 kJ/mol lower with outer waters, which is 2.5 powers of ten in a constant, and 13 as much higher. The largest fall was 25 kJ/mol. Of 925 searches of outer waters on ions that had several, 1 ended over 25 kJ/mol above their middle one, or the lower of two. Such a stray is left out, but wouldn't be noticed in a complex with a ligand, which nearly always has only one. In 189 reactions with no outer waters, ωB97M-V/def2-QZVPPD was 2.9 kJ/mol from the main method on average (4.2% of their free energies' mean size). In 189 reactions with no outer waters, ωB97M-V by Psi4 was 0.9 kJ/mol from the main method on average (1.3% of their free energies' mean size).", "runs": "The runs below include those on rival forms, whose warnings needn't apply to the forms that are used."}, "results": [{"model": "with 12 outer waters", "equation": "[CeF₂(H₂O)₆]²⁺ + e⁻ ⇌ [CeF₂(H₂O)₆]⁺", "known_error": "Against 76 potentials that were measured, or follow from measured constants, ωB97M-V's values with 12 outer waters were 0.20 V off on average (34% of their mean size), with a mean error of +0.12. The other methods' average misses were: PBE0-D3(BJ) 0.19, r²SCAN-D4 0.31, CCSD(T) 0.08 (on 12). Between like-charged cases that differ only in the ion or the ligand, the 104 changes were off by 35% of their measured mean size, and 96% of the 83 of 0.2 V or more had the right sign. Within one oxidation state, the 46 changes were off by 14% of their measured mean size, and 100% of the 35 of 0.2 V or more had the right sign. The check of ωB97M-V, whose marks were 0.3 V, 50% and 85%, was passed. For the 13 with this case's charges, the mean error was +0.08, with a standard deviation of 0.17. For the 3 with this ion, the mean error was +0.38. Too few have this ligand to give an error for those.", "scatter": "Independent searches of one solute's outer waters scatter by about 6 kJ/mol, which here is a standard deviation of about 0.08 in the value.", "standard potential against the hydrogen electrode, in V": {"ωB97M-V": 1.69, "PBE0-D3(BJ)": 1.72, "r²SCAN-D4": 0.76}, "agreement": "The 3 methods agree in sign, and span 0.96, or 57% of ωB97M-V's value. They share the structures and the model of the water, whose errors aren't in that spread."}, {"model": "with no outer waters", "equation": "[CeF₂(H₂O)₇]²⁺ + e⁻ ⇌ [CeF₂(H₂O)₆]⁺ + H₂O", "known_error": "Against 76 potentials that were measured, or follow from measured constants, ωB97M-V's values with no outer waters were 0.47 V off on average (83% of their mean size), with a mean error of +0.43. The other methods' average misses were: PBE0-D3(BJ) 0.36, r²SCAN-D4 0.27, LC-ωPBE-D3(BJ) 0.44, CCSD(T) 0.29 (on 12). Between like-charged cases that differ only in the ion or the ligand, the 104 changes were off by 29% of their measured mean size, and 99% of the 83 of 0.2 V or more had the right sign. Within one oxidation state, the 46 changes were off by 18% of their measured mean size, and 100% of the 35 of 0.2 V or more had the right sign. The check of ωB97M-V, whose marks were 0.3 V, 50% and 85%, was missed. For the 13 with this case's charges, the mean error was +0.54, with a standard deviation of 0.17. For the 3 with this ion, the mean error was +0.79. Too few have this ligand to give an error for those.", "standard potential against the hydrogen electrode, in V": {"ωB97M-V": 1.83, "PBE0-D3(BJ)": 1.76, "r²SCAN-D4": 0.77, "LC-ωPBE-D3(BJ)": 2.18}, "agreement": "The 4 methods agree in sign, and span 1.41, or 77% of ωB97M-V's value. They share the structures and the model of the water, whose errors aren't in that spread.", "in_another_continuum": {"ωB97M-V in C-PCM": 2.11}}], "free_energy's_parts_kJ_per_mol, with H₂ as the reductant": {"ωB97M-V energy in a vacuum": 480.1, "ωB97M-V SMD solvation": 537.9, "the protons' cited hydration": -1112.5, "B3LYP-D4 nuclear motion, with spin and symmetry": -81.8, "total with no outer waters": -176.4, "ωB97M-V change to the model with outer waters": 13.1, "total with 12 outer waters": -163.3}, "species": [{"species": "[CeF₂(H₂O)₇]²⁺", "spin": "singlet", "coordination_number": 9, "shape": "tricapped trigonal prismatic", "bonds_to_the_centre": [{"donor": "F", "B3LYP-D4_lengths_Å": [2.08, 2.085], "ωB97M-V_bond_orders": [1.01, 1.0]}, {"donor": "H₂O", "B3LYP-D4_lengths_Å": [2.512, 2.532, 2.537, 2.555, 2.576, 2.595, 2.601], "ωB97M-V_bond_orders": [0.37, 0.35, 0.35, 0.34, 0.32, 0.3, 0.31]}], "ωB97M-V_charges_e": {"Ce": 1.45, "F, on average": -0.4, "H₂O, on average": 0.19}, "most_positive_proton": {"on": "O", "ωB97M-V_charge_e": 0.433, "B3LYP-D4_bond_length_Å": 0.972}, "ωB97M-V_levels_eV": {"highest filled": -12.269, "lowest empty": -2.339}, "ωB97M-V_dipole_D": 21.18, "ωB97M-V_SMD_solvation_energy_kJ_per_mol": -1040.8, "B3LYP-D4_zero_point_energy_kJ_per_mol": 455.7, "symmetry_number": 1, "searched": {"relaxations by the learned potential": 396, "constitutions ranked by DFT": 27, "forms that DFT began to relax": 15}, "other_forms": [{"form": "[CeF₂(H₂O)₆]²⁺", "spin": "singlet", "shape": "dodecahedral", "donors": {"F": 2, "H₂O": 6}, "free_energy_above_it_with_no_outer_waters_kJ_per_mol": {"ωB97M-V": -20.6, "PBE0-D3(BJ)": -25.8, "r²SCAN-D4": -17.5, "LC-ωPBE-D3(BJ)": -28.4}}], "B3LYP-D4_harmonic_wavenumbers_cm⁻¹": "55 59 80 90 102 111 117 123 129 136 140 145 150 159 167 173 182 191 198 210 216 229 233 237 246 248 256 270 276 315 363 365 403 410 413 422 437 478 491 507 515 525 530 549 590 1551 1558 1563 1567 1570 1578 1586 3729 3741 3742 3744 3745 3746 3754 3808 3822 3823 3824 3826 3827 3836", "B3LYP-D4_atoms_Å": "Ce 0.000 0.000 0.000; F -1.411 -1.444 -0.501; F -0.481 0.909 -1.813; O -2.311 1.040 0.326; O 0.694 -2.271 0.999; O 1.293 -1.425 -1.615; O -0.786 -0.214 2.403; O 2.044 1.223 -1.044; O 2.079 0.014 1.552; O 0.135 2.326 0.991; H -2.288 1.929 0.717; H -2.920 0.528 0.883; H 1.237 -2.166 1.797; H -0.047 -2.843 1.255; H 2.097 -0.958 -1.898; H 1.595 -2.241 -1.181; H -1.256 0.555 2.766; H -0.075 -0.413 3.035; H 1.783 1.911 -1.677; H 2.691 1.639 -0.453; H 2.913 -0.195 1.100; H 2.217 0.889 1.951; H 0.070 2.366 1.960; H 0.946 2.809 0.761", "its_clusters_with_outer_waters": [{"its_form_in_this_cluster": {"form": "[CeF₂(H₂O)₆]²⁺", "spin": "singlet", "shape": "square antiprismatic", "donors": {"F": 2, "H₂O": 6}}, "hydrogen_bonds_given_to_the_outer_waters": 12, "hydrogen_bonds_taken_from_them": 4, "ωB97M-V_charge_on_them_e": 0.66, "B3LYP-D4_bonds_to_the_centre_Å": {"F": [2.093, 2.096], "H₂O": [2.471, 2.472, 2.487, 2.489, 2.542, 2.543]}, "ωB97M-V_chemical_potential_less_that_with_no_outer_waters_kJ_per_mol": -28.2}], "the_first_cluster's_B3LYP-D4_atoms_Å": "Ce 0.000 0.000 0.000; F -1.081 -1.671 -0.649; F -0.382 0.964 -1.821; O -2.393 0.638 0.234; O 0.700 -2.009 1.392; O 1.598 -1.009 -1.593; O -0.417 0.445 2.395; O 3.231 1.267 -1.593; O 2.278 0.460 0.891; O 0.299 2.505 0.320; H -2.500 1.588 0.483; H -2.767 0.107 0.977; H 1.121 -1.720 2.232; H -0.090 -2.558 1.657; H 2.256 -0.312 -1.818; H 2.106 -1.759 -1.175; H -0.883 1.229 2.796; H 0.289 0.146 3.015; H 2.778 2.090 -1.874; H 2.934 1.146 -0.663; H 3.038 -0.163 1.036; H 2.322 1.177 1.569; H 0.886 2.700 1.095; H 0.738 2.915 -0.467; O 2.777 -2.990 -0.194; H 3.493 -2.455 0.218; H 2.028 -2.870 0.429; O 0.603 2.815 4.722; H -0.317 2.701 4.390; H 0.760 2.047 5.292; O -1.516 -3.388 2.093; H -2.124 -2.652 2.332; H -1.420 -3.915 2.901; O 5.714 0.208 -1.072; H 6.374 0.869 -0.812; H 4.927 0.726 -1.361; O 1.603 3.545 -1.873; H 1.046 3.635 -2.663; H 2.010 4.418 -1.752; O 2.013 2.669 2.423; H 1.544 2.715 3.300; H 2.698 3.354 2.442; O -2.813 -0.966 2.463; H -3.351 -0.502 3.140; H -1.913 -0.590 2.582; O -2.241 3.276 0.940; H -2.629 4.041 0.490; H -1.301 3.212 0.642; O -1.850 2.415 3.507; H -2.640 1.918 3.818; H -2.118 2.873 2.678; O 4.460 -1.115 0.953; H 5.012 -1.238 1.741; H 5.026 -0.651 0.282; O 1.583 -0.801 3.745; H 2.461 -0.390 3.782; H 1.449 -1.209 4.615; O -4.013 0.799 4.283; H -4.070 0.571 5.225; H -4.895 1.137 4.055"}, {"species": "[CeF₂(H₂O)₆]⁺", "spin": "doublet", "spins_tried": ["doublet"], "ωB97M-V_⟨S²⟩": 0.751, "coordination_number": 8, "shape": "dodecahedral", "bonds_to_the_centre": [{"donor": "F", "B3LYP-D4_lengths_Å": [2.221, 2.221], "ωB97M-V_bond_orders": [0.69, 0.68]}, {"donor": "H₂O", "B3LYP-D4_lengths_Å": [2.65, 2.658, 2.658, 2.669, 2.677, 2.69], "ωB97M-V_bond_orders": [0.26, 0.25, 0.26, 0.24, 0.24, 0.23]}], "ωB97M-V_charges_e": {"Ce": 1.4, "F, on average": -0.61, "H₂O, on average": 0.14}, "ωB97M-V_spin_on_the_centre": 1.01, "most_positive_proton": {"on": "O", "ωB97M-V_charge_e": 0.425, "B3LYP-D4_bond_length_Å": 0.97}, "ωB97M-V_levels_eV": {"highest filled": -8.255, "lowest empty": 0.294}, "ωB97M-V_dipole_D": 16.48, "ωB97M-V_SMD_solvation_energy_kJ_per_mol": -472.1, "B3LYP-D4_zero_point_energy_kJ_per_mol": 373.2, "symmetry_number": 1.0, "searched": {"relaxations by the learned potential": 518, "constitutions ranked by DFT": 33, "forms that DFT began to relax": 17}, "other_forms": [{"form": "[CeF₂(H₂O)₅]⁺", "spin": "doublet", "shape": "pentagonal bipyramidal", "donors": {"F": 2, "H₂O": 5}, "free_energy_above_it_with_no_outer_waters_kJ_per_mol": {"ωB97M-V": 3.5, "PBE0-D3(BJ)": -1.5, "r²SCAN-D4": 5.4, "LC-ωPBE-D3(BJ)": -2.6}}, {"form": "[CeF₂(H₂O)₄]⁺", "spin": "doublet", "shape": "octahedral", "donors": {"F": 2, "H₂O": 4}, "free_energy_above_it_with_no_outer_waters_kJ_per_mol": {"ωB97M-V": -0.7, "PBE0-D3(BJ)": -10.2, "r²SCAN-D4": 2.3, "LC-ωPBE-D3(BJ)": -12.5}}], "B3LYP-D4_harmonic_wavenumbers_cm⁻¹": "25 47 54 65 68 75 80 86 90 94 99 101 104 109 112 120 126 132 160 167 171 183 188 202 214 248 250 262 265 273 278 346 351 353 358 360 372 375 392 1561 1564 1565 1569 1574 1575 3761 3762 3762 3763 3764 3765 3841 3841 3841 3842 3843 3844", "B3LYP-D4_atoms_Å": "Ce 0.000 0.000 0.000; F 1.030 1.310 1.469; F -1.170 -1.217 1.443; O 1.700 -1.809 0.928; O -2.287 -0.423 -1.325; O 0.341 -1.743 -1.977; O -0.105 1.718 -2.040; O 2.449 0.271 -1.080; O -1.787 1.856 0.653; H -2.389 0.103 -2.134; H 2.471 0.226 -2.049; H 1.372 -2.720 0.984; H -2.475 2.022 -0.010; H 0.720 2.207 -2.186; H 1.051 -2.393 -1.860; H -1.427 2.730 0.869; H -3.092 -0.247 -0.812; H 2.910 1.095 -0.857; H -0.449 -2.265 -2.190; H 2.490 -1.856 0.366; H -0.787 2.400 -1.939", "its_clusters_with_outer_waters": [{"hydrogen_bonds_given_to_the_outer_waters": 10, "hydrogen_bonds_taken_from_them": 5, "ωB97M-V_charge_on_them_e": 0.29, "B3LYP-D4_bonds_to_the_centre_Å": {"F": [2.311, 2.337], "H₂O": [2.583, 2.587, 2.611, 2.637, 2.654, 2.662]}, "ωB97M-V_chemical_potential_less_that_with_no_outer_waters_kJ_per_mol": -31.2}], "the_first_cluster's_B3LYP-D4_atoms_Å": "Ce 0.000 0.000 0.000; F -0.238 1.650 1.638; F -1.743 0.546 -1.416; O -0.775 -0.489 -3.688; O 2.562 0.509 0.471; O -0.731 -2.352 -0.778; O 1.418 -0.842 -1.993; O 1.005 -1.503 1.953; O -2.138 -0.773 1.336; O 0.619 2.203 -1.259; H -1.233 -0.131 -2.892; H -1.223 -1.348 -3.872; H 3.040 0.678 -0.371; H 2.593 1.351 0.981; H -1.689 -2.523 -0.957; H -0.412 -3.081 -0.206; H 2.219 -0.302 -2.180; H 0.806 -0.760 -2.759; H 1.893 -1.151 2.126; H 0.517 -1.472 2.817; H -2.251 -0.247 2.154; H -2.103 -1.705 1.643; H 1.534 2.472 -1.089; H 0.537 2.155 -2.242; O 3.118 2.509 -3.995; H 2.162 2.300 -4.120; H 3.537 2.310 -4.846; O 0.360 -4.026 1.147; H 0.842 -3.230 1.473; H 0.986 -4.765 1.169; O -2.165 -2.895 -3.933; H -2.594 -2.979 -3.052; H -1.569 -3.657 -3.991; O -4.185 -3.818 1.027; H -4.366 -4.768 1.087; H -3.429 -3.661 1.637; O -3.358 -2.785 -1.392; H -3.769 -1.886 -1.396; H -3.695 -3.228 -0.576; O -1.771 0.859 3.588; H -1.177 1.319 2.939; H -2.256 1.546 4.069; O 2.115 2.833 1.899; H 2.391 2.855 2.827; H 1.190 2.483 1.908; O 0.426 1.962 -4.011; H -0.164 2.582 -4.466; H 0.019 1.073 -4.122; O 3.695 0.704 -2.064; H 4.536 0.264 -2.256; H 3.571 1.386 -2.776; O -1.920 -3.328 2.556; H -1.145 -3.727 2.103; H -1.534 -2.794 3.284; O -4.260 -0.197 -1.412; H -3.335 0.160 -1.432; H -4.652 0.063 -2.259; O -0.561 -1.496 4.184; H -1.009 -0.616 4.148; H -0.190 -1.579 5.075"}], "run_times": ["a search by a learned potential (OrbMol-v2, with a cheap continuum), with single points by B3LYP-D4 in C-PCM water in PySCF, 3 runs (3 to 27 atoms): 18 to 457 s each on 8 vCPUs (AMD EPYC).", "relaxation of the likeliest forms by B3LYP-D4 in C-PCM water, in PySCF, 4 runs (12 to 24 atoms): 233 to 1,425 s each on 8 vCPUs (AMD EPYC).", "a search by a learned potential (OrbMol-v2, with a cheap continuum), with single points and forces by B3LYP-D4 in C-PCM water in PySCF, 2 runs (24 to 27 atoms): 683 to 750 s each on 8 vCPUs (AMD EPYC, Intel Xeon).", "relaxation of the likeliest forms by B3LYP-D4 in C-PCM water, in PySCF, 3 runs (24 to 27 atoms): 951 to 2,006 s each on 16 vCPUs (AMD EPYC).", "a search by a learned potential (OrbMol-v2, with a cheap continuum and a closed-shell stand-in for the centre), with single points and forces by B3LYP-D4 in C-PCM water in PySCF, 2 runs (24 to 27 atoms): 794 to 1,133 s each on 8 vCPUs (AMD EPYC).", "relaxation of the likeliest forms by B3LYP-D4 in C-PCM water, in PySCF (3 atoms): 17 s on 4 vCPUs (AMD EPYC).", "vibrations by B3LYP-D4 in C-PCM water, in PySCF, 2 runs (2 to 3 atoms): 5 to 7 s each on 4 vCPUs (AMD EPYC).", "def2-TZVPD single points in PySCF, in four functionals in SMD water, and in ωB97M-V also in C-PCM and a vacuum, 17 runs (2 to 24 atoms): 5 to 1,714 s each on 4 vCPUs (AMD EPYC, Intel Xeon).", "def2-TZVPD single points in PySCF, in four functionals in SMD water, and in ωB97M-V also in C-PCM and a vacuum (27 atoms): 799 s on 8 vCPUs (Intel Xeon).", "vibrations by B3LYP-D4 in C-PCM water, in PySCF, 5 runs (15 to 24 atoms): 398 to 1,036 s each on 16 vCPUs (AMD EPYC, Intel Xeon).", "a search of outer waters by a learned potential (OrbMol-v2, with a cheap continuum), 4 runs (57 to 60 atoms): 1,062 to 1,656 s each on 32 vCPUs (AMD EPYC, Intel Xeon).", "relaxation with outer waters by B3LYP-D4 in C-PCM water, in PySCF, 2 runs (57 atoms): 1,539 to 2,008 s each on 16 vCPUs (AMD EPYC, Intel Xeon).", "a search of outer waters by a learned potential (OrbMol-v2, with a cheap continuum), with a closed-shell stand-in for the centre, 4 runs (57 to 60 atoms): 1,196 to 2,700 s each on 32 vCPUs (AMD EPYC, Intel Xeon).", "def2-TZVPD single points in PySCF, in three functionals in SMD water, 4 runs (57 to 60 atoms): 1,323 to 1,614 s each on 32 vCPUs (AMD EPYC).", "relaxation with outer waters by B3LYP-D4 in C-PCM water, in PySCF, 6 runs (57 to 60 atoms): 1,370 to 2,762 s each on 32 vCPUs (AMD EPYC, Intel Xeon).", "vibrations with outer waters by B3LYP-D4 in C-PCM water, in PySCF, 11 runs (57 to 60 atoms): 2,083 to 8,672 s each on 32 vCPUs (AMD EPYC, Intel Xeon).", "a search by a learned potential (OrbMol-v2, with a cheap continuum and a closed-shell stand-in for the centre), with single points by B3LYP-D4 in C-PCM water in PySCF (24 atoms): 291 s on 32 vCPUs (AMD EPYC).", "a search for forms with more bound waters by a learned potential (OrbMol-v2, with a cheap continuum), with single points by B3LYP-D4 in C-PCM water in PySCF (24 atoms): 230 s on 8 vCPUs (AMD EPYC).", "relaxation by B3LYP-D4 in C-PCM water, in PySCF (2 atoms): 17 s on 4 vCPUs (AMD EPYC)."]}